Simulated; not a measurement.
{"formula": "CuHgSBr", "space_group": "Pmma", "property": "relaxed structure and formation energy", "method": {"name": "r²SCAN+rVV10", "program": "dft"}, "notes": ["A learned potential took the relaxation's first steps, and DFT finished it. No distortion of lower symmetry was looked for, except any that an order of spins or orbitals brings, so the crystal may be unstable against one.", "The values with spin–orbit coupling rest on a further run, with no atom moved. All the others leave it out.", "The hull is built from a list of measured and predicted phases of these elements, in the same method. Most of those were relaxed by a learned potential and then loosely by DFT, which in a few left the potential's cell as it was.", "In our tests the cohesive energies of 22 transition metals missed by 0.4 eV per atom on average, and a compound carries its elements' errors in proportion.", "A label such as Hg1 counts that element's sites, in the structure's order.", "The relaxed crystal is itself among the listed phases, one from the Materials Project.", "r²SCAN binds monovalent Cu in halides too weakly against divalent Cu and the metal, by 0.3 to 0.5 eV for each Cu atom in our tests against measurement. So it makes the real CuCl, CuBr and CuI unstable, and halides with less Cu too stable.", "r²SCAN+rVV10 puts Cu's and Ag's filled d levels too high, so such a compound's gap is typically 0.6 to 1.1 eV too narrow, and can close."], "structure": {"cell": {"a": 10.061, "b": 4.048, "c": 9.225}, "sites": [["Cu", "4i", 0.075, 0, 0.293], ["Hg", "2b", 0, 0.5, 0], ["Hg", "2f", 0.25, 0.5, 0.7229], ["S", "4j", 0.0116, 0.5, 0.7408], ["Br", "2e", 0.25, 0, 0.0525], ["Br", "2e", 0.25, 0, 0.4748]], "relaxed_in": "r²SCAN+rVV10", "before_relaxation": {"source": "a calculated one from the Materials Project", "space_group": "Pmma", "cell": {"a": 10.103, "b": 4.11, "c": 9.579}, "sites": [["Cu", "4i", 0.0763, 0, 0.2926], ["Hg", "2b", 0, 0.5, 0], ["Hg", "2f", 0.25, 0.5, 0.7201], ["S", "4j", 0.0091, 0.5, 0.7454], ["Br", "2e", 0.25, 0, 0.0504], ["Br", "2e", 0.25, 0, 0.472]]}}, "values": {"formation_energy_eV_per_atom": -0.365, "energy_above_hull_meV_per_atom": 26, "cohesive_energy_eV_per_atom": 2.72, "band_gap_eV": 0.92, "gap_is_direct": false, "least_direct_gap_eV": 0.98, "density_g_per_cm3": 6.65, "volume_Å3_per_atom": 23.48, "magnetic_order": "none", "formation_energy_with_spin_orbit_eV_per_atom": -0.366, "band_gap_with_spin_orbit_eV": 0.93, "least_direct_gap_with_spin_orbit_eV": 1.0, "dimensions_of_bonding": 3, "is_polar": false, "nearest_neighbours_Å": {"Cu–S": 2.23, "Hg–S": 2.39, "Cu–Br": 2.43}, "neighbours": {"Cu": "2 S at 2.23 Å and 2 Br at 2.43 and 2.83 Å [CuS₂Br₂, with angles of 95, 98, 112 and 131°]", "Hg1": "2 S at 2.39 Å (180° apart) and 4 Br at 3.26 Å", "Hg2": "2 S at 2.40 Å (172° apart) and 2 Br at 3.06 Å [HgS₂Br₂, with angles of 83, 93 and 172°; 2 more Br at 3.65 Å]", "S": "2 Cu at 2.23 Å and 2 Hg at 2.39 and 2.40 Å", "Br1": "2 Cu at 2.83 Å (77° apart) and 4 Hg at 3.26 Å", "Br2": "2 Cu at 2.43 Å (93° apart) and 2 Hg at 3.06 Å"}, "shortest_distances_of_other_pairs_Å": {"Cu–Hg": 3.46, "Cu–Cu": 3.52, "Hg–Hg": 3.59}, "lowest_mixture_of_other_formulas": [{"formula": "HgBr", "space_group": "I4/mmm", "share_of_atoms": 0.5, "formation_energy_eV_per_atom": -0.492, "structure_is_from": "the Materials Project"}, {"formula": "CuS", "space_group": "R-3m", "share_of_atoms": 0.5, "formation_energy_eV_per_atom": -0.291, "structure_is_from": "our own calculations"}], "energy_above_that_mixture_meV_per_atom": 26}, "measured": ["Measured at an unlisted temperature, in space group Pbam: a = 10.037 Å, b = 18.336 Å and c = 4.124 Å (Beck and Rompel, Zeitschrift für anorganische und allgemeine Chemie 629, 421, 2003; COD 1535010). The relaxed volume is 1.0% smaller. The relaxed crystal is more symmetric than the measured one: its cell's shape differs by strains of up to 1.5%, and its atoms are displaced by up to 0.24 Å. The measured crystal has twice as many atoms in its primitive cell.", "Measured on CuHgSBr (orthorhombic): density 6.58 g/cm³ (295 K, calculated from X-ray cell).", "Measured on CuHgSBr (orthorhombic): density 6.62 g/cm³ (203 K, calculated from X-ray cell).", "Measured: volume 23.77 Å³/atom (diffraction)."], "notes_on_the_results": {"notes": ["Through its 2 S and 2 Br, Cu shares edges with 1 Cu and 2 Hg, and corners with 2 Cu (Cu–S–Cu 131°) and 6 Hg. Through its 2 S and 4 Br, Hg1 shares edges with 4 Cu and 4 Hg, and corners with 4 Cu and 6 Hg (Hg–S/Br–Hg 97 to 163°). Through its 2 S and 2 Br, Hg2 shares corners with 8 Cu and 4 Hg (Hg–S/Br–Hg 83 to 97°).", "The formation energy is relative to fcc Cu, solid Hg, orthorhombic S₈ and solid Br₂.", "Another structure of this formula, one from the Materials Project in space group Pbam, lies 9 meV per atom below the crystal. That structure has a formation energy of −0.375 eV per atom and 23.2 Å³ per atom, and is listed with 32 atoms in its primitive cell. On its own mesh of k-points, that structure's gap is 0.7 eV in r²SCAN+rVV10 (a full calculation, which looks between those k-points, may find it up to 1 eV narrower, or closed). The Materials Project or the COD lists a sample in that space group.", "The CuS in the mixture lies 8 meV per atom below a measured form, which is in space group P6_3/mmc (COD 9009723).", "No moments survive from a start with parallel spins.", "The band gap is indirect, from a point near k = (0.27, 0, 0.5) to Γ. The least direct gap lies at Γ. Here k is in the reciprocal axes of the conventional cell."], "on_the_method": {"known_error": "On compounds with a large volume per atom in our tests, it missed measured formation enthalpies by 0.06 eV per atom and volumes by 1.7% on average. Its competing phases and elements may have used any of our builds. Put on one zero, their energies agreed within 0.13 meV per atom in nine of ten, but about one magnetic run in fifty ended in another state."}}, "run_times": {"relaxation_and_ground_state": ["r²SCAN+rVV10 single point, 3 runs (16 atoms): from 11 s (32 k-points) to 25 s (96 k-points) on 4 vCPUs (AMD EPYC), summing to 53 s.", "r²SCAN+rVV10 relaxation, 2 runs (16 atoms): 11 s (108 k-points, 2 steps) and 20 s (63 k-points, 10 steps) on 16 vCPUs (AMD EPYC).", "r²SCAN+rVV10 single point with band energies, 2 runs (16 atoms, 72 k-points): 9 s (bands at 20 k-points) and 16 s (bands at 93 k-points) on 16 vCPUs (AMD EPYC).", "r²SCAN+rVV10 single point with band energies (16 atoms, 72 k-points, bands at 7 k-points): 18 s on 4 vCPUs (AMD EPYC).", "r²SCAN+rVV10+SOC single point with band energies (16 atoms, 32 k-points, bands at 13 k-points): 18 s on 16 vCPUs (AMD EPYC).", "Together these used 24 vCPU-minutes."]}}